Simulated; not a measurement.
{"formula": "BiO(NO3)", "space_group": "Aem2", "property": "one free layer's structure and bands, and the energy to peel it off the crystal", "method": {"name": "r²SCAN+rVV10, with HSE06 for the gap that is marked so", "program": "dft", "known_error": "In our tests its exfoliation energies lay within the wide scatter of measurements for three crystals and 35% under the one measurement for a fourth, the gaps of 11 monolayers were on average a fifth narrower than tunnelling spectra give on a substrate (which itself narrows them), and the ionisation energies of three dichalcogenides were within 0.15 eV of the usual values on a substrate, so that with the narrow gaps their affinities came out 0.4 to 0.6 eV too large, while wide-gap BN's ionisation energy was 1.5 eV too small. Those tests were all without HSE06."}, "notes": ["Here k is in the reciprocal vectors of the layer's cell.", "The layer's other figures leave out spin–orbit coupling.", "The shortest contact between the crystal's layers is N–O.", "The layer was relaxed with about 14 Å of vacuum between its images, keeping its symmetry, and wasn't tested for distortions or unstable vibrations. Its cell is converged to about 0.3% by its stress, with any steps made between relaxations in fixed cells.", "The space group and the ground state are the bulk crystal's, as are the sizes of the errors in the later notes, though their warnings about the method hold for the layer too.", "The remaining notes are on the crystal's structure and ground state.", "Without spin–orbit coupling, a wide gap in r²SCAN+rVV10 of an oxide of Bi is typically within about 10% of the measured edge of absorption.", "With spin–orbit coupling a gap in r²SCAN+rVV10 is usually too narrow, so it needn't be nearer the real one than the gap without."], "caution": "Some of these results are doubtful; see the notes after them.", "structure": {"free_layer": {"layer_group_in_its_standard_setting": "cm2e", "cell": {"a": 4.036, "b": 4.036, "gamma": 90.74}, "columns": ["element", "x", "y", "height_Å"], "atoms": [["Bi", 0.7565, 0.7435, -1.224], ["Bi", 0.2565, 0.2435, 1.224], ["N", 0.4088, 0.0912, -3.463], ["N", 0.9088, 0.5912, 3.463], ["O", 0.3049, 0.1951, -4.494], ["O", 0.2801, 0.8382, -2.855], ["O", 0.6618, 0.2199, -2.855], ["O", 0.2943, 0.7057, 0.0], ["O", 0.7943, 0.2057, 0.0], ["O", 0.1618, 0.7199, 2.855], ["O", 0.7801, 0.3382, 2.855], ["O", 0.8049, 0.6952, 4.494]], "relaxed_in": "r²SCAN+rVV10"}, "bulk_crystal": {"cell": {"a": 9.434, "b": 5.762, "c": 5.763}, "sites": [["Bi", "4c", 0.1285, 0.25, 0], ["N", "4c", 0.3586, 0.25, 0.3599], ["O", "4a", 0, 0, 0.2079], ["O", "4c", 0.4629, 0.25, 0.4771], ["O", "8d", 0.2975, 0.0626, 0.2906]], "relaxed_in": "r²SCAN+rVV10", "starting_structure": "a calculated one, made by putting other elements into a structure from the Materials Project or the Crystallography Open Database and relaxing it with the learned potential PET-OMat"}}, "values": {"exfoliation_energy_meV_per_Å2": 19.7, "exfoliation_energy_meV_per_atom": 27, "layer_band_gap_eV": 3.43, "layer_gap_is_direct": null, "layer_least_direct_gap_eV": 3.47, "layer_least_direct_gap_at": "a point near k = (0.29, 0.29)", "layer_band_gap_hse06_eV": 4.35, "layer_band_gap_with_spin_orbit_eV": 2.91, "layer_ionisation_energy_eV": 8.55, "layer_electron_affinity_eV": 5.12, "layer_magnetic_order": "none", "layer_thickness_between_outermost_nuclei_Å": 8.99, "layer_strain_when_freed_percent": {"least": -1.6, "greatest": -0.3}, "layer_spacing_in_the_crystal_Å": 9.43, "shortest_contact_between_layers_Å": 2.78}, "ground_state": {"method": "r²SCAN+rVV10", "program": "dft", "energy_above_hull_meV_per_atom": 43, "magnetic_order": "none"}, "notes_on_the_results": {"notes": ["The layer's gap comes out indirect, with its valence top at a point near k = (0.39, 0.08) and its conduction bottom at a point near k = (0.3, 0.3), but by under 0.1 eV, too little for the method to settle.", "In HSE06, by the DFT code, at the same positions and without spin–orbit coupling, the layer's gap is 4.35 eV, indirect by 0.12 eV. The crystal's gap in HSE06 is 4.30 eV.", "In the DFT code's r²SCAN+rVV10, the layer's gap is 2.91 eV with spin–orbit coupling and 3.43 eV without.", "The remaining notes are on the crystal's structure and ground state.", "The crystal lies 43 meV per atom above another structure of this formula, one built by analogy with a form of YNO₄, in space group Pcca."]}, "run_times": {"this_property": ["r²SCAN+rVV10 single point, 6 runs (12 atoms): from 13 s to 24 s (both of those: 108 k-points) on 4 vCPUs (AMD EPYC), summing to 95 s.", "r²SCAN+rVV10 relaxation in a fixed cell, 5 runs (12 atoms, 36 k-points, cell with vacuum): from 9 s to 13 s (both of those: 6 steps) on 16 vCPUs (AMD EPYC), summing to 55 s.", "r²SCAN+rVV10 single point with band energies, 4 runs (12 atoms, cell with vacuum): from 9 s (36 k-points, bands at 34 k-points) to 18 s (32 k-points, bands at 62 k-points) on 16 vCPUs (AMD EPYC), summing to 52 s.", "r²SCAN+rVV10 single point with band energies, 2 runs (12 atoms, bands at 13 k-points, cell with vacuum): 15 s (32 k-points) and 18 s (36 k-points) on 4 vCPUs (AMD EPYC).", "HSE06 single point with band energies, 2 runs (12 atoms): 19 s (36 k-points, bands at 5 k-points) and 39 s (25 k-points, bands at 6 k-points, cell with vacuum) on 16 vCPUs (AMD EPYC).", "r²SCAN+rVV10+SOC single point with band energies, 2 runs (12 atoms, 25 k-points, cell with vacuum): 15 s (with a search for the band edges over many further k-points) and 19 s (bands at 14 k-points) on 16 vCPUs (AMD EPYC).", "Together these used 62 vCPU-minutes."]}}